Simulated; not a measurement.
{"formula": "NH4Be(NH3)F3·NH3", "space_group": "P2_12_12_1", "property": "orbital make-up of the electronic states", "method": {"name": "r²SCAN+rVV10, with Löwdin's projections of the states", "program": "our DFT code", "known_error": "In our tests on 61 crystals, our DFT code and VASP agreed within 0.05 eV on a centre and 1 point on a share nine times in ten, but another choice of orbitals often changes a share by 10 to 60% of itself, and typically moves a centre by 0.1 eV, or by 0.3 for an early metal's d and 0.7 for a metal's p."}, "notes": ["Our DFT code projects the states on free atoms' orbitals, made orthogonal by Löwdin's method, and our own script averages over energy, so counts and shares are approximate.", "A shell's centre is the mean energy of the middle 80% of its filled states, over all its element's atoms, and its marks are the means around their 10% and 90% points. Its count includes its share of the bonds, so a formally empty shell has one too.", "What a shell has below the lowest energy that is counted, as in the 2s bands of N, O and F, is left out, so its count can be short.", "Energies are from the valence-band top, and states are counted down to −12 eV. A shell may have gaps between its marks, so its centre is a mean and needn't be a level. Weight in a distant band can pull a mark far out, and the centre too.", "The shares of the highest filled and the lowest empty state are means over any states that are degenerate with them. Those within 0.3 eV can differ, since a flatter band nearby can outweigh that state.", "The remaining notes are on the crystal's structure and ground state.", "In a crystal of molecules, the gap in r²SCAN+rVV10 was typically 35 to 45% narrower than by G₀W₀ in our tests."], "caution": "Some of these results are doubtful; see the notes after them.", "structure": {"cell": {"a": 6.432, "b": 8.037, "c": 10.484}, "sites": [["Be", "4a", 0.0336, 0.1334, 0.1056], ["N", "4a", 0.0387, 0.349, 0.0816], ["N", "4a", 0.0565, 0.1886, 0.7462], ["N", "4a", 0.2772, 0.7685, 0.9128], ["H", "4a", 0.0055, 0.1502, 0.8345], ["H", "4a", 0.0728, 0.7247, 0.8119], ["H", "4a", 0.0291, 0.4188, 0.1629], ["H", "4a", 0.0745, 0.8878, 0.4799], ["H", "4a", 0.1003, 0.1877, 0.3613], ["H", "4a", 0.1313, 0.0898, 0.7029], ["H", "4a", 0.1615, 0.2843, 0.7569], ["H", "4a", 0.1773, 0.3852, 0.0423], ["H", "4a", 0.1714, 0.3323, 0.4625], ["H", "4a", 0.2349, 0.8587, 0.9755], ["F", "4a", 0.0494, 0.5526, 0.5186], ["F", "4a", 0.1081, 0.5934, 0.2803], ["F", "4a", 0.2417, 0.9271, 0.6273]], "relaxed_in": "r²SCAN+rVV10", "starting_structure": "a calculated one from the Materials Project"}, "values": {"filled_shells": {"N 2p": {"electrons_per_atom": 4.3, "centre_eV": -4.64, "lower_mark_eV": -6.6, "upper_mark_eV": -0.4}, "H 1s": {"electrons_per_atom": 0.5, "centre_eV": -5.82, "lower_mark_eV": -6.6, "upper_mark_eV": -4.4}, "F 2p": {"electrons_per_atom": 5.7, "centre_eV": -2.59, "lower_mark_eV": -4.4, "upper_mark_eV": -1.6}}, "shares_within_0.3_eV_of_the_valence_band_top_percent": {"N 2p": 86, "F 2p": 3, "H 1s": 2, "the rest": 8}, "shares_within_0.3_eV_of_the_conduction_band_bottom_percent": {"H 1s": 45, "N 2p": 1, "F 2p": 1, "the rest": 52}, "shares_of_the_highest_filled_state_percent": {"N 2p": 86, "F 2p": 4, "H 1s": 2, "the rest": 8}, "shares_of_the_lowest_empty_state_percent": {"H 1s": 48, "N 2p": 1, "the rest": 51}}, "ground_state": {"method": "r²SCAN+rVV10", "program": "our DFT code", "energy_above_hull_meV_per_atom": 2, "magnetic_order": "none"}, "notes_on_the_results": {"notes": ["The rest of the states lies in shells that aren't named, such as most elements' outer s, or in no orbital, as between the atoms. At the conduction-band bottom it is so large that the named shells are a poor description."]}, "run_times": {"this_property": ["Our DFT code, r²SCAN+rVV10 single point with density of states (68 atoms, 36 k-points, 378-point k-mesh for the density of states): 92 s on 16 vCPUs (AMD EPYC)."]}}